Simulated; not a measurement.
{"formula": "AgCuIrF6", "space_group": "P4_2nm", "property": "Bader charges", "method": {"name": "r²SCAN, with Bader's analysis of the density", "program": "our DFT code", "known_error": "In our tests on over 100 crystals, our DFT code's and VASP's mean charges of an element differed by 0.01 e in the median, and by about 0.3 e at most, in perchlorates, where our DFT code's match a calculation with all the electrons."}, "notes": ["A Bader charge is not an oxidation state: in a salt it's usually smaller, and in an alloy it also counts how the atoms share the space.", "Our own script averages the atoms' charges, and gives any maximum of the density on a bond between two like atoms of a non-metal or metalloid to those atoms.", "Electrons between the atoms, as in an electride, count as an atom's unless the density has a maximum there.", "The values leave out spin–orbit coupling.", "The remaining notes are on the crystal's structure and ground state.", "Without a U, r²SCAN can turn an insulating oxide or halide with moments into a metal.", "r²SCAN can give a metal moments that are too large, or that the real one lacks, and can choose the wrong order."], "caution": "The crystal's structure or ground state is in some doubt; see the notes after the results.", "structure": {"cell": {"a": 4.901, "c": 10.076}, "sites": [["Ag", "2a", 0, 0, 0], ["Cu", "2a", 0, 0, 0.3268], ["Ir", "2a", 0, 0, 0.6703], ["F", "4c", 0.1741, 0.1741, 0.514], ["F", "4c", 0.2091, 0.2091, 0.8145], ["F", "4c", 0.2129, 0.2129, 0.1801]], "relaxed_in": "r²SCAN", "starting_structure": "a calculated one from the Alexandria database"}, "values": {"mean_charges_e": {"Ag": 0.89, "Cu": 1.28, "Ir": 1.83, "F": -0.67}, "mean_basin_volumes_Å3": {"Ag": 17.6, "Cu": 10.5, "Ir": 13.9, "F": 13.2}}, "ground_state": {"method": "r²SCAN", "program": "our DFT code", "energy_above_hull_meV_per_atom": 92, "magnetic_order": "ferromagnetic"}, "notes_on_the_results": {"notes": ["The remaining notes are on the crystal's structure and ground state.", "Spin–orbit coupling takes the ground state's density of states at the Fermi level from 0.40 to 0.62 per eV per atom. So large a change may come from a sharp peak, and is then unreliable."]}, "run_times": {"this_property": ["Our DFT code, r²SCAN single point with Bader charges (18 atoms, 400 k-points, spin-polarised): 67 s on 16 vCPUs (AMD EPYC)."]}}